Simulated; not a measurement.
{"formula": "NaLiSiF6", "space_group": "P312", "property": "lattice thermal conductivity", "of": {"temperature_K": 300}, "method": {"name": "the phonons' Boltzmann equation with three-phonon, four-phonon and isotope scattering, and wave-like tunnelling between branches, on forces from r²SCAN", "program": "The DFT code, phono3py 4.13 and FourPhonon 1.3, with our own scripts for the force constants", "known_error": "In our test of r²SCAN near 300 K on 7 crystals with such strongly damped phonons, it was typically a factor of 1.4 from the measured value, and mostly too low."}, "notes": ["The crystal is taken as perfectly ordered, and any mixing of its elements on one kind of site, as in a solid solution, would usually lower the conductivity, and greatly if their masses differ widely.", "The conductivity is a mean over directions, for the perfect lattice as it is at 0 K, whether or not that survives to this temperature.", "The force constants were fitted to the forces in 158 randomly displaced supercells, with Born charges found by perturbation theory with r²SCAN.", "The strongest bonds set the cubic forces' share, which says little of a loosely held atom.", "The carriers' medians are weighted by the heat that each mode carries, and that of the free path needn't be the product of the other two. These medians follow whichever modes still carry the heat, so more scattering can raise them.", "Branches are counted from the lowest at each wavevector.", "The phonons' mesh has 1,331 wavevectors, and a listed mode's share of the heat is that of all its equivalent wavevectors together. The modes nearest Γ also stand for the longer waves that the mesh misses, so their shares, and those of the lowest frequencies, depend on the mesh. The four-phonon rates are sampled at random, so the lifetime and share of a mode that is scattered mostly that way can be far off.", "Tunnelling between branches is in the conductivity, and is left out of the shares of the heat and of the medians.", "Wavevectors q are in the reciprocal axes of the conventional cell.", "The remaining notes are on the crystal's structure and ground state.", "The gap of a halide in r²SCAN is typically 25 to 35% too narrow, by our tests."], "caution": "Some of these results are doubtful; see the notes after them.", "values": {"conductivity_W_per_m_K": 2.6, "conductivity_by_axis_W_per_m_K": {"a": 2.9, "b": 2.9, "c": 1.9}, "isotopically_pure_conductivity_W_per_m_K": 2.6, "conductivity_in_100_nm_grains_W_per_m_K": 2.2, "conductivity_by_axis_within_one_100_nm_grain_W_per_m_K": {"a": 2.5, "b": 2.5, "c": 1.6}, "frequency_below_which_heat_is_carried_in_100_nm_grains_cm-1": {"50%": 75, "90%": 184}, "percent_of_heat_by_the_lowest_three_branches_in_100_nm_grains": 83, "lattice_thermal_diffusivity_mm2_per_s": 0.91, "isochoric_heat_capacity_MJ_per_m3_K": 2.82, "heat_carriers": {"median_free_path_nm": 9.6, "median_speed_km_per_s": 2.5, "median_lifetime_ps": 4.4, "percent_of_heat_capacity_that_carries_half_the_heat": 1.7}, "frequency_below_which_heat_is_carried_cm-1": {"50%": 68, "90%": 148}, "percent_of_heat_by_frequency_cm-1": {"0 to 50": 34, "50 to 100": 44, "100 to 150": 12, "150 to 200": 3, "200 to 250": 1, "250 to 300": 0, "300 to 350": 0, "350 to 400": 1, "over 400": 5}, "percent_of_heat_by_branch": {"1": 26, "2": 27, "3": 32, "4": 3, "5": 1, "6": 2, "7 to 27": 9}, "modes_that_carry_the_most_heat": [{"branch": 3, "at": "q = (1/11, 0, 0)", "equivalent_wavevectors": 6, "frequency_cm-1": 40, "speed_km_per_s": 5.5, "lifetime_ps": 14, "percent_of_heat": 6.5}, {"branch": 3, "at": "q = (1/11, 0, 1/11)", "equivalent_wavevectors": 12, "frequency_cm-1": 48, "speed_km_per_s": 5.0, "lifetime_ps": 5.8, "percent_of_heat": 3.7}, {"branch": 1, "at": "q = (1/11, 0, 1/11)", "equivalent_wavevectors": 12, "frequency_cm-1": 27, "speed_km_per_s": 2.8, "lifetime_ps": 16, "percent_of_heat": 3.1}, {"branch": 3, "at": "q = (0, 0, 1/11)", "equivalent_wavevectors": 2, "frequency_cm-1": 28, "speed_km_per_s": 4.2, "lifetime_ps": 36, "percent_of_heat": 3.1}, {"branch": 2, "at": "q = (1/11, 0, 1/11)", "equivalent_wavevectors": 12, "frequency_cm-1": 28, "speed_km_per_s": 3.2, "lifetime_ps": 8.6, "percent_of_heat": 2.2}, {"branch": 1, "at": "q = (1/11, 0, 0)", "equivalent_wavevectors": 6, "frequency_cm-1": 17, "speed_km_per_s": 2.4, "lifetime_ps": 19, "percent_of_heat": 1.6}, {"branch": 3, "at": "q = (2/11, 0, 1/11)", "equivalent_wavevectors": 12, "frequency_cm-1": 80, "speed_km_per_s": 4.6, "lifetime_ps": 3.5, "percent_of_heat": 1.5}, {"branch": 3, "at": "q = (1/11, 1/11, 0)", "equivalent_wavevectors": 6, "frequency_cm-1": 68, "speed_km_per_s": 5.2, "lifetime_ps": 4.1, "percent_of_heat": 1.2}], "heat_capacity_weighted_anharmonic_linewidth_percent_of_frequency": 5.0, "cubic_forces_at_classical_thermal_displacements_percent_of_harmonic": 15, "four_phonon_percent_of_heat_carrying_phonons_scattering": 16, "tunnelling_percent_of_conductivity": 12}, "structure": {"cell": {"a": 4.918, "c": 4.785}, "sites": [["Na", "1a", 0, 0, 0], ["Li", "1d", "1/3", "2/3", 0.5], ["Si", "1f", "2/3", "1/3", 0.5], ["F", "6l", 0.3892, 0.0451, 0.7024]], "relaxed_in": "r²SCAN", "starting_structure": "a calculated one from the Alexandria database"}, "ground_state": {"method": "r²SCAN", "program": "dft", "energy_above_hull_meV_per_atom": 0, "magnetic_order": "none"}, "notes_on_the_results": {"notes": ["The conductivity would be 18% higher without four-phonon scattering, and 1% higher in the relaxation-time approximation.", "Our own correction for the longest sound waves, which phono3py's mesh samples poorly, gives 9% of the conductivity.", "The grains' walls are taken to scatter every phonon. The conductivity in grains includes 0.31 W/(m K) of tunnelling, which was calculated again with the walls' scattering added to the modes' widths. The values by axis within one grain include tunnelling.", "Tunnelling isn't calculated again for the mean values without four-phonon scattering and with one isotope of each element, but is held at 0.31 W/(m K).", "By the fitted force constants, the lowest optical mode at Γ is 123 cm⁻¹, with 79% of its kinetic energy on F and 19% on Na; and the lowest mode of the waves that double the cell, at M, is 65 cm⁻¹, with 82% of its kinetic energy on F and 15% on Si. A mode can be low because its atoms are heavy, so these shares needn't show which atom is held most loosely.", "At 300 K its phonons are strongly damped. Heat then also shifts their frequencies, which is left out, and can change the value by a third or more.", "A separate calculation of its harmonic spectrum, by frozen waves, found no imaginary mode at its own wavevectors."]}, "run_times": {"this_property": ["Drawing of randomly displaced supercells: 2 s on 4 vCPUs (Intel Xeon).", "r²SCAN single point, 162 runs: from 6 s (27 atoms, 12 k-points) to 30 s (45 atoms, 12 k-points) on 4 vCPUs (Intel Xeon), summing to 37 min.", "r²SCAN DFPT permittivity and Born charges with their ground state (9 atoms, 5×5×5 k-mesh, further k-points of its own for the field's response): 14 s on 4 vCPUs (Intel Xeon).", "phono3py and FourPhonon, phonon Boltzmann transport with three-phonon scattering and randomly sampled four-phonon processes, after a fit of force constants to given forces (9 atoms, 1,331 three-phonon q-points): 4.8 min on 16 vCPUs (AMD EPYC).", "Together these used 3.8 vCPU-hours."]}}